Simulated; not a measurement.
{"formula": "PbAl12O19", "space_group": "P6_3/mmc", "property": "relaxed structure and formation energy", "method": {"name": "r²SCAN", "program": "our DFT code", "known_error": "On oxides and halides in our tests, it missed measured formation enthalpies by 0.07 eV per atom and volumes by 1% on average. Its competing phases and elements may have used any of our builds. Put on one zero, their energies agreed within 0.13 meV per atom in nine of ten, but about one magnetic run in fifty ended in another state."}, "notes": ["A learned potential took the relaxation's first steps, and DFT finished it. No distortion of lower symmetry was looked for, except any that an order of spins or orbitals brings, so the crystal may be unstable against one.", "The values with spin–orbit coupling rest on a further run, with no atom moved. All the others leave it out. In our tests on six compounds, our DFT code and VASP differed by 0.01 eV per atom on average in the coupling's effect on the formation energy.", "The hull is built from a list of measured and predicted phases of these elements, in the same method. Most of those were relaxed by a learned potential and then loosely by DFT, which in a few left the potential's cell as it was.", "Without spin–orbit coupling, which lowers free atoms of Tl, Pb, Bi and Po, the cohesive energy is too high.", "A label such as Al1 counts that element's sites, in the structure's order.", "The formation energy is relative to fcc Pb, fcc Al and O₂ molecules.", "The gap in r²SCAN is typically 20 to 30% too narrow, by our tests.", "With spin–orbit coupling a gap in r²SCAN is usually too narrow, so it needn't be nearer the real one than the gap without."], "caution": "Some of these results are doubtful; see the notes after them.", "structure": {"cell": {"a": 5.579, "c": 21.957}, "sites": [["Pb", "2c", "1/3", "2/3", 0.25], ["Al", "2a", 0, 0, 0], ["Al", "2b", 0, 0, 0.25], ["Al", "4f", "1/3", "2/3", 0.5285], ["Al", "4f", "1/3", "2/3", 0.6904], ["Al", "12k", 0.168, 0.336, 0.1085], ["O", "4e", 0, 0, 0.1494], ["O", "4f", "1/3", "2/3", 0.0541], ["O", "6h", 0.8179, 0.6358, 0.25], ["O", "12k", 0.1547, 0.3094, 0.5519], ["O", "12k", 0.4986, 0.9972, 0.1474]], "relaxed_in": "r²SCAN", "before_relaxation": {"source": "a calculated one from the Materials Cloud three-dimensional crystals database, as copied in the data set Massive Atomic Diversity", "space_group": "P6_3/mmc", "cell": {"a": 5.598, "c": 21.961}, "sites": [["Pb", "2c", "1/3", "2/3", 0.25], ["Al", "2a", 0, 0, 0], ["Al", "2b", 0, 0, 0.25], ["Al", "4f", "1/3", "2/3", 0.5288], ["Al", "4f", "1/3", "2/3", 0.6906], ["Al", "12k", 0.168, 0.336, 0.1087], ["O", "4e", 0, 0, 0.1502], ["O", "4f", "1/3", "2/3", 0.0541], ["O", "6h", 0.8174, 0.6348, 0.25], ["O", "12k", 0.1543, 0.3086, 0.5521], ["O", "12k", 0.4987, 0.9974, 0.1476]]}}, "values": {"formation_energy_eV_per_atom": -3.174, "energy_above_hull_meV_per_atom": 6, "cohesive_energy_eV_per_atom": 6.3, "band_gap_eV": 5.11, "gap_is_direct": false, "least_direct_gap_eV": 5.2, "density_g_per_cm3": 4.68, "volume_Å3_per_atom": 9.25, "magnetic_order": "none", "formation_energy_with_spin_orbit_eV_per_atom": -3.163, "band_gap_with_spin_orbit_eV": 4.46, "least_direct_gap_with_spin_orbit_eV": 4.56, "dimensions_of_bonding": 3, "is_polar": false, "nearest_neighbours_Å": {"Al–O": 1.76, "Pb–O": 2.76}, "neighbours": {"Pb": "12 O (6 at 2.76 and 6 at 2.79 Å) [PbO₁₂ anticuboctahedron]", "Al1": "6 O at 1.88 Å [AlO₆ octahedron]", "Al2": "5 O (3 at 1.76 and 2 at 2.21 Å) [distorted AlO₅ trigonal bipyramid]", "Al3": "4 O (3 at 1.80 and 1 at 1.81 Å) [AlO₄ tetrahedron]", "Al4 and Al5": "6 O at 1.81 to 2.00 Å [AlO₆ octahedron, uneven bonds, angles 80 to 100°]", "O1": "4 Al (3 at 1.86 and 1 at 2.21 Å)", "O2": "4 Al (1 at 1.81 and 3 at 1.99 Å)", "O3": "3 Al (1 at 1.76 and 2 at 1.96 Å) and 2 Pb at 2.79 Å", "O4": "4 Al (1 at 1.80, 1 at 1.88 and 2 at 2.00 Å)", "O5": "3 Al (2 at 1.81 and 1 at 1.88 Å) and 1 Pb at 2.76 Å"}, "shortest_distances_of_other_pairs_Å": {"Al–Al": 2.62, "Pb–Al": 3.22}, "lowest_mixture_of_other_formulas": [{"formula": "Al2O3", "space_group": "R-3c", "share_of_atoms": 0.938, "formation_energy_eV_per_atom": -3.308, "structure_is_from": "the Materials Project"}, {"formula": "PbO", "space_group": "P4/nmm", "share_of_atoms": 0.062, "formation_energy_eV_per_atom": -1.248, "structure_is_from": "the Materials Project"}], "energy_above_that_mixture_meV_per_atom": 6}, "measured": ["Measured: density 4590 kg/m³."], "notes_on_the_results": {"notes": ["Through its 12 O, Pb shares faces with 6 Al, edges with 9 Al, and corners with 6 Pb. Through its 4 to 6 O, each Al shares faces with 0 to 3 Pb and 0 to 1 Al, edges with 0 to 3 Pb and 0 to 6 Al, and corners with 6 to 12 Al (Al–O–Al 119 to 138°).", "Another structure of this formula, one from the Materials Project in space group P6_3mc, lies 2 meV per atom below the crystal, which counts as a tie, and has nearly the same volume.", "No moments survive from a start with parallel spins.", "The band gap is indirect, from K to M. The least direct gap lies at M.", "Its band edges weren't searched for again with spin–orbit coupling, so its gap with that may be too wide."]}, "run_times": {"relaxation_and_ground_state": ["The learned potential PET-MAD, first guess at the structure, which DFT may not use (64 atoms): 17 s on 4 vCPUs (AMD EPYC).", "Our DFT code, r²SCAN single point (64 atoms, 32 k-points, spin-polarised): 13 s on 16 vCPUs (AMD EPYC).", "Our DFT code, r²SCAN single point (64 atoms, 16 k-points): 11 s on 4 vCPUs (AMD EPYC).", "Our DFT code, r²SCAN relaxation, 2 runs (64 atoms): 13 s (98 k-points, 2 steps) and 16 s (32 k-points, 5 steps) on 16 vCPUs (AMD EPYC).", "Our DFT code, r²SCAN single point with band energies, 2 runs (64 atoms, 32 k-points): 10 s (bands at 15 k-points) and 16 s (bands at 26 k-points) on 16 vCPUs (AMD EPYC).", "Our DFT code, r²SCAN+SOC single point with band energies (64 atoms, 16 k-points, bands at 8 k-points): 25 s on 16 vCPUs (AMD EPYC).", "Together these used 27 vCPU-minutes."]}}